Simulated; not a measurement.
{"formula": "YBiO3", "space_group": "Pnma", "property": "band gap under pressure", "method": {"name": "r²SCAN, from cells of slightly less and more volume with the shape and atoms relaxed, at 0 K", "program": "dft", "known_error": "In our tests of r²SCAN on nine mostly stiff crystals without moments, the gap's dE/d ln V was on average 1.0 eV from the measured one and its dE/dP 7 meV per GPa, though a soft crystal's error per GPa can be many times that."}, "notes": ["The slopes leave out spin–orbit coupling, which can change them.", "The remaining notes are on the crystal's structure and ground state.", "With spin–orbit coupling a gap in r²SCAN is usually too narrow, so it needn't be nearer the real one than the gap without."], "caution": "Some of these results are doubtful; see the notes after them.", "values": {"gap_slope_with_pressure_meV_per_GPa": 7.4, "gap_slope_with_log_volume_eV": -0.91, "least_direct_gap_slope_with_log_volume_eV": -0.91, "hydrostatic_bulk_modulus_GPa": 122}, "structure": {"cell": {"a": 6.233, "b": 8.395, "c": 5.755}, "sites": [["Y", "4a", 0, 0, 0], ["Bi", "4c", 0.0302, 0.25, 0.4875], ["O", "4c", 0.4486, 0.25, 0.6484], ["O", "8d", 0.1798, 0.567, 0.6638]], "relaxed_in": "r²SCAN", "starting_structure": "a calculated one from the Alexandria database"}, "ground_state": {"method": "r²SCAN", "program": "dft", "energy_above_hull_meV_per_atom": 53, "band_gap_eV": 3.35, "band_gap_with_spin_orbit_eV": 2.95, "magnetic_order": "none"}, "notes_on_the_results": {"notes": ["With 2% less and more volume (steps of 0.02 in ln V), and the shape and atoms relaxed, the pressure changes by +2.57 and −2.33 GPa, which is a bulk modulus of 122 GPa. Each 1% of volume changes a by 0.33%, b by 0.40% and c by 0.27%.", "The r²SCAN gap changes by +18 meV when squeezed and by −18 meV when stretched, so dE/d ln V is −0.91 eV and dE/dP is 7.4 meV per GPa.", "The gap stays direct, so the least direct gap has nearly the same slope.", "A slope of under 1 eV in the volume is within the method's error, so even its sign is unsure.", "The remaining notes are on the crystal's structure and ground state.", "Without spin–orbit coupling, a wide gap in r²SCAN of an oxide of Bi is typically within about 10% of the measured edge of absorption."]}, "run_times": {"this_property": ["r²SCAN relaxation in a fixed cell, 6 runs (20 atoms, 144 k-points): from 11 s (1 step) to 32 s (5 steps) on 16 vCPUs (AMD EPYC), summing to 2.2 min.", "r²SCAN single point with band energies, 3 runs (20 atoms, 36 k-points, bands at 47 k-points): 10 s each on 16 vCPUs (AMD EPYC), summing to 30 s.", "Together these used 43 vCPU-minutes."]}}